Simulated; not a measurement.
{"formula": "ZrTiO4", "space_group": "C2/m", "property": "band gap under pressure", "method": {"name": "r²SCAN, from cells of slightly less and more volume with the shape and atoms relaxed, at 0 K", "program": "dft", "known_error": "In our tests of r²SCAN on nine mostly stiff crystals without moments, the gap's dE/d ln V was on average 1.0 eV from the measured one and its dE/dP 7 meV per GPa, though a soft crystal's error per GPa can be many times that."}, "notes": ["The remaining notes are on the crystal's structure and ground state.", "In a wide-gap oxide of Ti, V, Nb, Ta, Mo or W, the gap in r²SCAN is typically 0 to 15% below the measured edge of absorption, by our tests."], "values": {"gap_slope_with_pressure_meV_per_GPa": 18.3, "gap_slope_with_log_volume_eV": -3.28, "least_direct_gap_slope_with_log_volume_eV": -2.93, "hydrostatic_bulk_modulus_GPa": 179}, "measured": ["Measured on ZrTiO4 (columbite-type (alpha-PbO2), disordered cations, Pbcn): bulk modulus 144 GPa (ceramic, 300 K, high-pressure x-ray diffraction)."], "structure": {"cell": {"a": 12.681, "b": 3.86, "c": 6.814, "beta": 106.54}, "sites": [["Zr", "4i", 0.1959, 0, 0.2757], ["Ti", "4i", 0.0961, 0, 0.7012], ["O", "4i", 0.0551, 0, 0.3692], ["O", "4i", 0.1338, 0, 0.9795], ["O", "4i", 0.2554, 0, 0.6459], ["O", "4i", 0.369, 0, 0.3059]], "relaxed_in": "r²SCAN", "starting_structure": "a calculated one from the Alexandria database"}, "ground_state": {"method": "r²SCAN", "program": "dft", "energy_above_hull_meV_per_atom": 72, "band_gap_eV": 3.57, "magnetic_order": "none"}, "notes_on_the_results": {"notes": ["With 2% less and more volume (steps of 0.02 in ln V), and the shape and atoms relaxed, the pressure changes by +3.75 and −3.42 GPa, which is a bulk modulus of 179 GPa. Each 1% of volume changes a by 0.35%, b by 0.35% and c by 0.36%, and the angles too.", "The r²SCAN gap changes by +69 meV when squeezed and by −62 meV when stretched, so dE/d ln V is −3.28 eV and dE/dP is 18.3 meV per GPa.", "The least direct gap changes by +62 meV when squeezed and by −55 meV when stretched, so its dE/d ln V is −2.93 eV and its dE/dP is 16.4 meV per GPa.", "The remaining notes are on the crystal's structure and ground state.", "Another structure of this formula, one from Alexandria in space group P2/c, lies 67 meV per atom below the crystal."]}, "run_times": {"this_property": ["r²SCAN relaxation in a fixed cell, 9 runs (12 atoms, 240 k-points): from 7 s to 26 s (both of those: 4 steps) on 16 vCPUs (AMD EPYC), summing to 2.4 min.", "r²SCAN single point with band energies, 3 runs (12 atoms, 72 k-points): from 12 s (bands at 77 k-points) to 12 s (bands at 65 k-points) on 4 vCPUs (AMD EPYC), summing to 36 s.", "Together these used 41 vCPU-minutes."]}}